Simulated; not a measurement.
{"series": "Planar faults in ScAl (CsCl type)", "what_changes": "the fault", "about": "These values are gathered from the members' own records, and the series may have further members that aren't given here. A pair of members is compared in the methods that have both. The methods disagree on it if two put it in opposite orders, each by more than any stated margin, and it's otherwise too close to tell if one is within that margin. Signs are counted likewise. A percentage is null where the mean size is within the margin. Agreement between methods doesn't show that they're right.", "quantities": [{"quantity": "the specific resistance at 300 K, in fΩ m²", "methods_and_checks": ["Plane-wave DFT, of a sharp fault that r²SCAN relaxed. A resistance is from the Landauer transmission, and leaves out the perfect crystals' ballistic one. We found no usable measurement of the resistance of a boundary or fault in such a compound. On elemental metals' clean boundaries this method missed its lab check, as in earlier studies, since real polycrystals resisted up to several times as much. These energies haven't been compared with measurements."], "members": [{"member": "Al-rich antiphase boundary on (1 0 0), with the vector 1/2[1 -1 1]", "note": "Moments lower the cell by 0.02 eV in r²SCAN (with up to 0.3 μB). Not every method gains by them, so they may be a functional's error. The energy takes that state, unrelaxed, but the structure and the resistance are those of the higher state without spin.", "r²SCAN": 2.2, "PBEsol": 2.16, "LAK": 2.22}, {"member": "Al-rich antiphase boundary on (1 1 1), with the vector 1/2[1 -1 1]", "r²SCAN": 4.66, "PBEsol": 4.52, "LAK": 5.08}, {"member": "Sc-rich antiphase boundary on (1 0 0), with the vector 1/2[1 -1 1]", "note": "Moments lower the cell by 0.23 eV in r²SCAN (with up to 0.6 μB), 0.01 eV in PBEsol (with up to 0.4 μB) and 0.05 eV in RPBE (with up to 0.5 μB). Every method finds them, so they may well be real. The energy takes that state, unrelaxed, but the structure and the resistance are those of the higher state without spin.", "r²SCAN": 2.97, "PBEsol": 3.4, "LAK": 2.83}, {"member": "Sc-rich antiphase boundary on (2 1 0), with the vector 1/2[1 -1 1]", "note": "Moments lower the cell by 0.01 eV in r²SCAN (with up to 0.1 μB). Not every method gains by them, so they may be a functional's error. The energy takes that state, unrelaxed, but the structure and the resistance are those of the higher state without spin.", "r²SCAN": 2.87, "PBEsol": 3.0, "LAK": 2.95}, {"member": "a fault with a vector of about [0.57 -0.57 0.57], which began as the antiphase boundary on (1 2 1), with the vector 1/2[1 -1 1]", "note": "Its two sides slid by a further 0.4 Å, so its vector is now about [0.57 -0.57 0.57] in the conventional cell's three vectors, and its values aren't those of the ideal antiphase boundary.", "r²SCAN": 3.83, "PBEsol": 3.85, "LAK": 4.09}, {"member": "antiphase boundary on (1 1 0), with the vector 1/2[1 -1 1]", "r²SCAN": 3.88, "PBEsol": 4.09, "LAK": 3.91}, {"member": "antiphase boundary on (2 3 1), with the vector 1/2[1 -1 1]", "r²SCAN": 3.11, "PBEsol": 3.14, "LAK": 3.19}, {"member": "antiphase boundary on (3 1 0), with the vector 1/2[1 -1 1]", "note": "Moments lower the cell by 0.01 eV in r²SCAN (with up to 0.3 μB). Not every method gains by them, so they may be a functional's error. The energy takes that state, unrelaxed, but the structure and the resistance are those of the higher state without spin. In LAK: the program didn't reach its target for the k-points.", "r²SCAN": 2.73, "PBEsol": 2.85, "LAK": 2.67}], "agreement": {"margin": 0.2, "all methods": {"on_each_member's_sign": {"agree": 8, "disagree": 0}, "on_each_pair's_order": {"agree": 22, "disagree": 1, "too_close_to_tell": 5}}, "PBEsol against r²SCAN": {"on_each_member's_sign": {"agree": 8, "disagree": 0}, "on_each_pair's_order": {"agree": 23, "disagree": 0, "too_close_to_tell": 5}, "mean_difference": 0.095, "mean_absolute_difference_as_percent_of_the_mean_size": 4.3, "mean_absolute_difference_in_changes_between_members_as_percent_of_their_mean_size": 21.8}, "LAK against r²SCAN": {"on_each_member's_sign": {"agree": 8, "disagree": 0}, "on_each_pair's_order": {"agree": 23, "disagree": 0, "too_close_to_tell": 5}, "mean_difference": 0.0862, "mean_absolute_difference_as_percent_of_the_mean_size": 4.2, "mean_absolute_difference_in_changes_between_members_as_percent_of_their_mean_size": 22.1}}}, {"quantity": "the energy, in J/m²", "methods_and_checks": ["Plane-wave DFT, of a sharp fault that r²SCAN relaxed. A resistance is from the Landauer transmission, and leaves out the perfect crystals' ballistic one. We found no usable measurement of the resistance of a boundary or fault in such a compound. On elemental metals' clean boundaries this method missed its lab check, as in earlier studies, since real polycrystals resisted up to several times as much. These energies haven't been compared with measurements."], "members": [{"member": "a fault with a vector of about [0.57 -0.57 0.57], which began as the antiphase boundary on (1 2 1), with the vector 1/2[1 -1 1]", "note": "Its two sides slid by a further 0.4 Å, so its vector is now about [0.57 -0.57 0.57] in the conventional cell's three vectors, and its values aren't those of the ideal antiphase boundary.", "r²SCAN": 0.472, "PBEsol": 0.486, "RPBE": 0.398}, {"member": "antiphase boundary on (1 1 0), with the vector 1/2[1 -1 1]", "r²SCAN": 0.381, "PBEsol": 0.408, "RPBE": 0.316}, {"member": "antiphase boundary on (2 3 1), with the vector 1/2[1 -1 1]", "r²SCAN": 0.391, "PBEsol": 0.423, "RPBE": 0.32}, {"member": "antiphase boundary on (3 1 0), with the vector 1/2[1 -1 1]", "note": "Moments lower the cell by 0.01 eV in r²SCAN (with up to 0.3 μB). Not every method gains by them, so they may be a functional's error. The energy takes that state, unrelaxed, but the structure and the resistance are those of the higher state without spin. In LAK: the program didn't reach its target for the k-points.", "r²SCAN": 0.708, "PBEsol": 0.711, "RPBE": 0.595}], "agreement": {"margin": 0.02, "all methods": {"on_each_member's_sign": {"agree": 4, "disagree": 0}, "on_each_pair's_order": {"agree": 5, "disagree": 0, "too_close_to_tell": 1}}, "PBEsol against r²SCAN": {"on_each_member's_sign": {"agree": 4, "disagree": 0}, "on_each_pair's_order": {"agree": 5, "disagree": 0, "too_close_to_tell": 1}, "mean_difference": 0.019, "mean_absolute_difference_as_percent_of_the_mean_size": 3.9, "mean_absolute_difference_in_changes_between_members_as_percent_of_their_mean_size": 9.4}, "RPBE against r²SCAN": {"on_each_member's_sign": {"agree": 4, "disagree": 0}, "on_each_pair's_order": {"agree": 5, "disagree": 0, "too_close_to_tell": 1}, "mean_difference": -0.0807, "mean_absolute_difference_as_percent_of_the_mean_size": 16.5, "mean_absolute_difference_in_changes_between_members_as_percent_of_their_mean_size": 13.8}}}]}